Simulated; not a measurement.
{"material": "amorphous Hf₀.₅Zr₀.₅O₁.₂₂N₀.₅₂ on GaN", "family": "amorphous insulators on GaN and silicon carbide", "design": {"channel": "GaN", "host": "Hf", "guest": "Zr", "share": 0.5, "nitrogen": 0.3}, "what": "one cell of amorphous Hf₀.₅Zr₀.₅O₁.₂₂N₀.₅₂", "formula": "Hf19Zr19N20O46", "method": "Quenched from the melt with the learned potential PET-MAD, which also gave the vibrations, and relaxed with its cell in r²SCAN (our DFT code). The gap with vibrations is from one snapshot, so its difference from the gap at rest is noisy. A gap is at Γ. It passes over one filled level for every 20 anions, and up to as many empty ones that are spread over fewer than ten atoms. The optical permittivity is from r²SCAN in VASP.", "check_against_measurements": {"summary": "Barriers for holes were compared with 18 photoemission values from three groups, mostly of simple oxides on GaN. A change of insulator within one group's values was 0.63 eV off, against 1.03 eV for predicting no change, but among the metal oxides alone it was hardly better than predicting no change. Barriers for electrons failed the same check (1.6 eV off, no better than no change), and oxynitrides, the interface's own dipole and the other properties are unchecked.", "properties": {"barrier for holes": {"bar": "missed, with an error in a change of 0.63 eV, where 0.5 was allowed and predicting no change gives 1.03", "least_change_taken_as_resolved": "0.65 eV"}}, "failed": {"barrier for electrons": "an error in a change of 1.63 eV, against a bar of 0.50 and 1.60 for predicting no change"}}, "known_limit": "Against 12 measured cases on GaN and SiC, ten of this method's conduction edges were within about 0.8 eV, as often high as low. MgO's was about 3 eV too low, and that of an oxide of Al and Ti 1.5 eV too high. So a change in the barrier for electrons between insulators was no better than predicting none.", "caveats": ["By our own rule, a cell is partly crystallised if its cations' strongest Bragg peak is over half a perfect crystal's. Glassy ones have 0.15 to 0.4 of it, and some lie between.", "The hybrid's gaps of these glasses can miss those of real films by about 2 eV either way. Silica's is 9.9 eV against a measured 8.9 (Afanas'ev and Stesmans, 2000), and MgO's barriers on GaN are 2.3 eV for holes and 0.1 for electrons, against a measured 1.2 and 2.8 (Supardan and colleagues, 2019)."], "quench_ps": 13.8, "partly_crystallised": false, "density_g_cm3": 7.429, "optical_permittivity_zz": 5.392, "gap_ev": {"r2scan": 3.194, "hse06": 4.028, "dielectric_dependent_pbe0": 4.257, "dielectric_dependent_pbe0_with_vibrations": 4.048}, "cations": {"Hf": {"anions_around": 6.053, "median_bond_angstrom": 2.109}, "Zr": {"anions_around": 6.211, "median_bond_angstrom": 2.153}}, "largest_force_left_ev_angstrom": 0.047, "structure_from_learned_potential": {"lattice_angstrom": [[11.16, 0.0, 0.0], [0.0, 11.16, 0.0], [0.0, 0.0, 11.16]], "sites_fractional": [["Hf", 0.5476, 0.531, 0.1271], ["Hf", 0.126, 0.4454, 0.6775], ["O", 0.6596, 0.0728, 0.5141], ["O", 0.5452, 0.846, 0.3589], ["O", 0.0643, 0.3714, 0.8221], ["O", 0.5408, 0.8913, 0.1011], ["N", 0.1958, 0.2306, 0.3488], ["Zr", 0.6606, 0.619, 0.6192], ["O", 0.0206, 0.7821, 0.18], ["Zr", 0.6073, 0.2749, 0.5718], ["Hf", 0.6381, 0.4756, 0.8799], ["O", 0.0707, 0.9497, 0.9495], ["Zr", 0.9358, 0.7288, 0.594], ["Zr", 0.1229, 0.3839, 0.2456], ["Hf", 0.8251, 0.0507, 0.585], ["Hf", 0.2078, 0.0775, 0.2444], ["O", 0.9337, 0.2138, 0.9173], ["O", 0.6727, 0.42, 0.0553], ["O", 0.7088, 0.3198, 0.4057], ["N", 0.8207, 0.6206, 0.4679], ["O", 0.0626, 0.6137, 0.6755], ["Hf", 0.0086, 0.6376, 0.0617], ["Zr", 0.7796, 0.8206, 0.8489], ["N", 0.2171, 0.4792, 0.4054], ["Zr", 0.7087, 0.7328, 0.3486], ["O", 0.6636, 0.6269, 0.2221], ["N", 0.2432, 0.3061, 0.6169], ["Zr", 0.4497, 0.9121, 0.7248], ["Zr", 0.1116, 0.2657, 0.975], ["O", 0.1653, 0.1304, 0.8425], ["O", 0.7819, 0.9383, 0.0265], ["N", 0.9272, 0.0972, 0.4296], ["O", 0.6031, 0.8662, 0.8393], ["O", 0.3669, 0.7578, 0.8585], ["Zr", 0.8391, 0.3309, 0.0317], ["O", 0.5748, 0.3231, 0.7788], ["Zr", 0.1649, 0.6483, 0.3536], ["Zr", 0.964, 0.906, 0.3614], ["O", 0.2655, 0.9467, 0.7566], ["O", 0.9069, 0.7561, 0.9682], ["N", 0.4713, 0.0982, 0.6867], ["N", 0.0099, 0.2786, 0.1314], ["Zr", 0.4065, 0.4178, 0.7486], ["Zr", 0.3834, 0.3059, 0.0627], ["O", 0.1786, 0.0713, 0.5778], ["N", 0.4538, 0.458, 0.9594], ["O", 0.687, 0.1216, 0.9201], ["Hf", 0.51, 0.7768, 0.9656], ["O", 0.5432, 0.555, 0.7456], ["O", 0.2873, 0.733, 0.601], ["N", 0.2446, 0.1554, 0.071], ["O", 0.8153, 0.8557, 0.2679], ["O", 0.1439, 0.965, 0.3724], ["Hf", 0.289, 0.1464, 0.7053], ["O", 0.7531, 0.207, 0.666], ["Hf", 0.5315, 0.1605, 0.8565], ["Zr", 0.2929, 0.5583, 0.9739], ["O", 0.3676, 0.0129, 0.2928], ["N", 0.7601, 0.2048, 0.1646], ["N", 0.0597, 0.7646, 0.4494], ["Hf", 0.3999, 0.8506, 0.2183], ["N", 0.0744, 0.8456, 0.6767], ["N", 0.7934, 0.6946, 0.7205], ["Hf", 0.1953, 0.8888, 0.532], ["O", 0.8573, 0.9525, 0.7556], ["O", 0.36, 0.2591, 0.8506], ["O", 0.5738, 0.6299, 0.4546], ["O", 0.8496, 0.8787, 0.5128], ["O", 0.387, 0.9267, 0.5301], ["Hf", 0.2574, 0.0055, 0.9635], ["Zr", 0.8426, 0.437, 0.4731], ["Hf", 0.9118, 0.1882, 0.2611], ["Zr", 0.198, 0.7194, 0.7607], ["O", 0.4616, 0.4002, 0.5735], ["N", 0.9736, 0.3699, 0.5909], ["O", 0.7118, 0.4375, 0.6026], ["O", 0.5132, 0.1794, 0.0519], ["N", 0.2172, 0.4104, 0.0583], ["N", 0.9759, 0.1365, 0.6665], ["O", 0.4134, 0.67, 0.0958], ["O", 0.5928, 0.0781, 0.2639], ["N", 0.4704, 0.3844, 0.212], ["Hf", 0.8975, 0.286, 0.7486], ["Hf", 0.5968, 0.26, 0.2753], ["Hf", 0.3268, 0.3397, 0.4519], ["Zr", 0.4385, 0.743, 0.4833], ["N", 0.2668, 0.5318, 0.7848], ["O", 0.4293, 0.0026, 0.9063], ["O", 0.7966, 0.3973, 0.8559], ["O", 0.5454, 0.7822, 0.6306], ["N", 0.4827, 0.2212, 0.4244], ["O", 0.0924, 0.5641, 0.2107], ["Hf", 0.9485, 0.9077, 0.0763], ["Hf", 0.0584, 0.2072, 0.5122], ["N", 0.3149, 0.7466, 0.3417], ["O", 0.9631, 0.344, 0.3529], ["Hf", 0.6571, 0.0563, 0.0864], ["O", 0.004, 0.0342, 0.2017], ["Zr", 0.0426, 0.9994, 0.7683], ["Zr", 0.508, 0.0385, 0.4256], ["O", 0.2645, 0.9077, 0.1127], ["O", 0.9126, 0.4936, 0.053], ["O", 0.1437, 0.6698, 0.9465], ["O", 0.6301, 0.6449, 0.9665]]}, "structure_after_r2scan": {"lattice_angstrom": [[11.18, -0.174, 0.063], [-0.174, 10.919, 0.019], [0.063, 0.019, 11.245]], "sites_fractional": [["Hf", 0.5571, 0.5388, 0.1051], ["Hf", 0.1392, 0.4539, 0.6567], ["O", 0.6532, 0.063, 0.5123], ["O", 0.539, 0.8398, 0.3489], ["O", 0.0764, 0.3573, 0.8059], ["O", 0.5357, 0.9054, 0.1011], ["N", 0.1934, 0.2421, 0.3427], ["Zr", 0.6587, 0.6156, 0.6034], ["O", 0.011, 0.777, 0.201], ["Zr", 0.6073, 0.2675, 0.5773], ["Hf", 0.6704, 0.4961, 0.851], ["O", 0.06, 0.9495, 0.9717], ["Zr", 0.9351, 0.7439, 0.6223], ["Zr", 0.1146, 0.3753, 0.2241], ["Hf", 0.8188, 0.0437, 0.5794], ["Hf", 0.2037, 0.0781, 0.248], ["O", 0.9391, 0.1942, 0.9041], ["O", 0.684, 0.4382, 0.0236], ["O", 0.7112, 0.3206, 0.4093], ["N", 0.8118, 0.6237, 0.4701], ["O", 0.0558, 0.6154, 0.6849], ["Hf", 0.0111, 0.6334, 0.0765], ["Zr", 0.7629, 0.792, 0.8689], ["N", 0.22, 0.4953, 0.4698], ["Zr", 0.7019, 0.733, 0.3432], ["O", 0.6734, 0.6281, 0.2122], ["N", 0.2622, 0.3083, 0.6302], ["Zr", 0.4685, 0.9234, 0.7054], ["Zr", 0.1139, 0.2592, 0.9624], ["O", 0.1661, 0.1117, 0.8404], ["O", 0.7769, 0.9472, 0.0213], ["N", 0.9213, 0.0977, 0.4293], ["O", 0.6039, 0.8779, 0.83], ["O", 0.3492, 0.7533, 0.8737], ["Zr", 0.8354, 0.319, 0.0166], ["O", 0.5833, 0.3325, 0.7822], ["Zr", 0.158, 0.6432, 0.3802], ["Zr", 0.9659, 0.8988, 0.367], ["O", 0.2882, 0.9398, 0.7245], ["O", 0.8957, 0.746, 0.9908], ["N", 0.4841, 0.1128, 0.6852], ["N", 0.007, 0.2636, 0.1196], ["Zr", 0.4098, 0.4221, 0.7534], ["Zr", 0.3836, 0.3086, 0.0581], ["O", 0.1956, 0.0854, 0.5689], ["N", 0.4493, 0.4656, 0.9547], ["O", 0.6978, 0.1567, 0.9312], ["Hf", 0.4965, 0.8049, 0.9593], ["O", 0.5433, 0.5608, 0.7387], ["O", 0.2813, 0.732, 0.6025], ["N", 0.2412, 0.1496, 0.071], ["O", 0.8115, 0.8672, 0.2636], ["O", 0.1407, 0.9706, 0.3842], ["Hf", 0.2938, 0.141, 0.7105], ["O", 0.7565, 0.2007, 0.6647], ["Hf", 0.5389, 0.1695, 0.8592], ["Zr", 0.2954, 0.567, 0.9708], ["O", 0.3626, 0.0108, 0.2877], ["N", 0.7559, 0.2171, 0.1644], ["N", 0.0571, 0.7692, 0.4732], ["Hf", 0.3952, 0.8412, 0.2169], ["N", 0.0737, 0.8584, 0.7006], ["N", 0.7823, 0.6605, 0.7431], ["Hf", 0.1977, 0.898, 0.548], ["O", 0.8416, 0.9195, 0.7481], ["O", 0.3658, 0.2537, 0.8561], ["O", 0.5651, 0.6224, 0.4445], ["O", 0.8441, 0.8714, 0.5112], ["O", 0.3915, 0.9245, 0.5206], ["Hf", 0.2497, 0.9979, 0.971], ["Zr", 0.8465, 0.4383, 0.4723], ["Hf", 0.9045, 0.1887, 0.2602], ["Zr", 0.1969, 0.7217, 0.7666], ["O", 0.4739, 0.4018, 0.5765], ["N", 0.984, 0.3622, 0.5793], ["O", 0.7189, 0.4345, 0.6069], ["O", 0.5064, 0.1731, 0.0453], ["N", 0.2155, 0.407, 0.0552], ["N", 0.9786, 0.1207, 0.6628], ["O", 0.4211, 0.6789, 0.0944], ["O", 0.594, 0.0852, 0.2616], ["N", 0.483, 0.391, 0.1971], ["Hf", 0.9106, 0.2832, 0.7387], ["Hf", 0.5968, 0.2715, 0.2803], ["Hf", 0.3316, 0.3472, 0.4667], ["Zr", 0.4299, 0.7345, 0.4807], ["N", 0.2679, 0.535, 0.7843], ["O", 0.4233, 0.9922, 0.8992], ["O", 0.8171, 0.397, 0.8431], ["O", 0.5554, 0.7846, 0.6132], ["N", 0.4811, 0.2244, 0.4227], ["O", 0.1016, 0.5613, 0.2262], ["Hf", 0.9292, 0.9006, 0.096], ["Hf", 0.0609, 0.1959, 0.5082], ["N", 0.3083, 0.7383, 0.3432], ["O", 0.9538, 0.3527, 0.335], ["Hf", 0.6535, 0.0655, 0.0872], ["O", 0.0039, 0.0311, 0.2112], ["Zr", 0.0024, 0.0001, 0.7985], ["Zr", 0.5048, 0.0378, 0.4134], ["O", 0.2618, 0.8929, 0.1118], ["O", 0.9241, 0.4801, 0.0582], ["O", 0.1346, 0.6652, 0.9521], ["O", 0.6295, 0.6721, 0.9535]]}, "run_times": ["r²SCAN and HSE06 on the channel's crystal in our DFT code (4 atoms): 11 s on 16 vCPUs (Intel Xeon).", "melt, quench and vibrations of the glass with PET-MAD, 6 runs (104 atoms): 1,840 to 3,046 s each on 4 vCPUs (AMD EPYC).", "r²SCAN relaxation of the glass in our DFT code, 6 runs (104 atoms): 248 to 1,018 s each on 16 vCPUs (Intel Xeon).", "levels of the glass in our DFT code, once with HSE06 and twice with dielectric-dependent PBE0, 6 runs (104 atoms): 419 to 1,537 s each on 16 vCPUs (Intel Xeon).", "melt and quench of the insulator on the channel with PET-MAD, 10 runs (285 atoms): 787 to 1,950 s each on 16 vCPUs (AMD EPYC).", "r²SCAN relaxation of the stack in our DFT code, 10 runs (375 atoms): 430 to 2,099 s each on 16 vCPUs (Intel Xeon)."]}